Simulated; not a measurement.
{"formula": "BiInWO6", "space_group": "P-31c", "property": "Seebeck coefficient against doping and temperature", "of": {"carriers": "holes"}, "method": {"name": "Boltzmann equation at a constant relaxation time, on HSE06's bands with spin–orbit coupling, as our own script fitted them to its levels and r²SCAN's", "program": "The DFT code and BoltzTraP2 26.3.1", "known_error": "In our only tests with gaps over 1 eV in r²SCAN, on three oxides and TiCoSb, whose gaps reach 2.2 eV, it fell short of all 14 measured coefficients, typically by a third. Our checks add no k-points between the lines that a note describes, so a value can occasionally be off by several times what they show, above all where many bands cross near an edge, as in a supercell."}, "notes": ["Each mass is that of one parabolic band with as many holes and the same conductivity or Seebeck coefficient.", "The values without an axis are for grains of all orientations side by side.", "While one sign of carrier conducts, the coefficient depends on how the relaxation time changes with energy, and not on its length. The second set of values has scattering in proportion to the density of states, which in doped crystals missed measurements by more, nearly always falling short, and sometimes had the wrong sign.", "Doping only moves the Fermi level in the static crystal's bands, which is crude at 10²¹ per cm³. Phonon drag and polarons are left out, and whether the crystal can be so doped or so heated isn't calculated.", "The remaining notes are on the crystal's structure and ground state.", "The gap in r²SCAN is typically 20 to 30% too narrow, by our tests.", "With spin–orbit coupling a gap in r²SCAN is usually too narrow, so it needn't be nearer the real one than the gap without."], "caution": "Some of these results are doubtful; see the notes after them.", "values": {"net_doping_per_cm3": [1e+18, 1e+19, 1e+20, 1e+21], "seebeck_coefficient_microvolt_per_K": {"300 K": [405, 215, 69, 38], "600 K": [497, 302, 130, 64], "900 K": [559, 363, 183, 85]}, "seebeck_coefficient_with_scattering_by_density_of_states_microvolt_per_K": {"300 K": [358, 171, 40, -25], "600 K": [444, 250, 81, -33], "900 K": [494, 298, 115, -22]}, "seebeck_coefficient_by_axis_microvolt_per_K": {"a": {"300 K": [406, 215, 69, 36], "600 K": [498, 302, 129, 60], "900 K": [559, 362, 182, 79]}, "c": {"300 K": [404, 214, 70, null], "600 K": [497, 302, 130, null], "900 K": [560, 364, 185, 96]}}, "conductivity_over_relaxation_time_1e18_per_ohm_m_s": {"300 K": [0.054, 0.53, 4.9, 33], "600 K": [0.051, 0.5, 4.7, 31], "900 K": [0.047, 0.46, 4.3, 29]}, "conductivity_over_relaxation_time_by_axis_1e18_per_ohm_m_s": {"a": {"300 K": [0.052, 0.52, 4.8, 32], "600 K": [0.049, 0.49, 4.6, 30], "900 K": [0.045, 0.45, 4.2, 27]}, "c": {"300 K": [0.057, 0.57, 5.2, null], "600 K": [0.054, 0.53, 5.0, null], "900 K": [0.049, 0.49, 4.6, 31]}}, "fermi_level_below_the_valence_band_top_eV": {"300 K": [-0.06, 0.01, 0.14, 0.49], "600 K": [-0.17, -0.04, 0.13, 0.47], "900 K": [-0.31, -0.13, 0.09, 0.43]}, "conductivity_mass_in_electron_masses": {"300 K": [0.52, 0.53, 0.57, 0.86], "600 K": [0.56, 0.56, 0.6, 0.9], "900 K": [0.6, 0.61, 0.65, 0.98]}, "seebeck_mass_in_electron_masses": {"300 K": [0.5, 0.51, 0.51, 1.3], "600 K": [0.52, 0.52, 0.54, 1.1], "900 K": [0.56, 0.56, 0.59, 1.0]}, "highest_power_factor_over_relaxation_time_1e10_W_per_m_K2_s": {"300 K": 4.8, "600 K": 13, "900 K": 21}, "doping_at_that_power_factor_per_cm3": {"300 K": 1e+21, "600 K": 1e+21, "900 K": 1e+21}, "seebeck_coefficient_at_that_power_factor_microvolt_per_K": {"300 K": 38, "600 K": 64, "900 K": 86}, "with_a_coefficient_of_at_least_100_microvolt_per_K": {"highest_power_factor_over_relaxation_time_1e10_W_per_m_K2_s": {"300 K": 2.9, "600 K": 7.9, "900 K": 20}, "doping_at_that_power_factor_per_cm3": {"300 K": 3e+19, "600 K": 1e+20, "900 K": 6e+20}, "seebeck_coefficient_at_that_power_factor_microvolt_per_K": {"300 K": 137, "600 K": 132, "900 K": 100}}, "gap_of_these_bands_eV": 2.25}, "structure": {"cell": {"a": 5.405, "c": 9.709}, "sites": [["Bi", "2b", 0, 0, 0], ["In", "2c", "1/3", "2/3", 0.25], ["W", "2d", "2/3", "1/3", 0.25], ["O", "12i", 0.0318, 0.3796, 0.6382]], "relaxed_in": "r²SCAN", "starting_structure": "a calculated one from the Alexandria database"}, "ground_state": {"method": "r²SCAN", "program": "dft", "energy_above_hull_meV_per_atom": 86, "magnetic_order": "none"}, "notes_on_the_results": {"notes": ["The bands are r²SCAN's, corrected by a fit to HSE06's own levels at 36 k-points. Near the edges the fit misses a point that is left out of it by about 2 meV, on average.", "The bands have a gap of 2.25 eV, against a gap of 1.59 eV in r²SCAN with spin–orbit coupling.", "Within 0.3 eV of their top, the valence bands have maxima at Γ (one valley).", "The sums count the calculated bands' states within 1.2 eV of the band edges, with BoltzTraP2's limit on the Fermi function's argument (fd._FD_XMAX) set to 60. For the second set, our script finds the mean squared velocity at each energy in bins of 0.005 meV, on up to eight randomly shifted k-meshes.", "BoltzTraP2 interpolated the bands from 266 k-points that symmetry leaves distinct, and misses further points near the edges by about 1 meV. The crystal's lattice planes lie up to 9.7 Å apart, so each k-point near a band edge was put on a line of 16 across the zone, at right angles to those planes. As a check, the sums were repeated with lines of half as many, and with a Fourier series that is smoother from one line to the next, each time with other random shifts. That changes the given tables of Seebeck coefficients and conductivities by 4% or less, with a coefficient's size taken as at least 86 μV/K and at most 500. Any that it changes by over 5%, or doesn't give, is null, as is an axis's coefficient wherever its conductivity is. So is any mass or power factor that rests on one, or itself changes by over 10%, or whose best doping isn't settled.", "The highest power factor is sought among the dopings of 10¹⁷ to 10²¹ per cm³ that give the coefficient the carriers' own sign, and leave the Fermi level within 0.5 eV of the gap. At 300 and 600 K it is still rising at one of those limits. At 300, 600 and 900 K its coefficient is under 100 μV/K in size, so the carriers' own conduction of heat would leave a poor thermoelectric."]}, "run_times": {"this_property": ["r²SCAN+SOC single point with band energies, 4 runs (18 atoms, 48 k-points): from 10 s (bands at 9 k-points) to 60 s (bands at 93 k-points) on 16 vCPUs, summing to 92 s.", "Gaussian-process model of a hybrid's correction to the bands, 3 runs: 1 s each on 4 vCPUs (Intel Xeon), summing to 3 s.", "HSE06+SOC single point with band energies, 3 runs (18 atoms, 18 k-points, light settings): from 1.9 min to 5.8 min (both of those: bands at 9 k-points) on 16 vCPUs, summing to 10 min.", "r²SCAN+SOC single point with band energies, 2 runs (18 atoms, 48 k-points, bands at 89 k-points): 65 to 67 s each on 16 vCPUs (Intel Xeon).", "BoltzTraP2, band interpolation and Boltzmann transport, 3 runs (18 atoms, 6 bands): from 7 s (266 irreducible k-points) to 12 s (162 irreducible k-points) on 4 vCPUs (AMD EPYC), summing to 28 s.", "BoltzTraP2, band interpolation and search for valleys (18 atoms, 6 bands, 94 irreducible k-points): 3 s on 4 vCPUs (AMD EPYC).", "Together these used 3.8 vCPU-hours."]}}